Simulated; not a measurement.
{"formula": "BaTi5O11", "space_group": "P2_1/c", "property": "the electronic and static permittivities, Born charges and optical vibrations at Γ", "method": {"name": "the dielectric response, starting from the crystal as relaxed in PBEsol", "program": "our DFT code", "run_in": "PBEsol", "as_run": ["Our DFT code calculated the response to a field and the vibrations at Γ by perturbation theory in PBEsol, for the relaxed crystal. The k-mesh may be coarse for the vibrations. It wasn't refined further, since a small error in their forces would change the static permittivity by under 4%."], "by_quantity": ["birefringence: PBEsol, of the electrons alone, at long wavelengths; in size", "refractive index: PBEsol, of the electrons alone, at long wavelengths"], "in_general": "Perturbation theory gives the electronic permittivity and, except in most magnets, the Born charges. Where it can't take the ground state's functional, another stands in. Harmonic vibrations give the ions' part. Against measurements, r²SCAN's electronic permittivity was typically 5% off (HSE06's 2%), at worst 31% high or 66% low, and the top frequency 3%. Across 120 crystals, r²SCAN's static permittivity was typically 4% off below 20, and 21% above. Our DFT code gives the electrons' response and force constants. A repeat uses VASP. Our own scripts take slopes where runs give only forces or Berry phases, impose symmetry and sum rules, find the modes, and apply Gonze and Lee's formulas."}, "caution": "Some of these results are doubtful; see the notes after them.", "values": {"electronic_permittivity": 5.97, "static_permittivity": 51.4, "refractive_index": 2.444, "birefringence": 0.074, "lowest_optical_vibration_at_Γ_in_cm⁻¹": 56, "highest_vibration_at_Γ_without_the_longitudinal_shift_in_cm⁻¹": 824, "highest_vibration_at_Γ_with_the_longitudinal_shift_in_cm⁻¹": 849}, "structure": {"cell": {"a": 7.513, "b": 14.024, "c": 9.895, "beta": 130.3}, "sites": [["Ba", "4e", 0.0354, 0.0825, 0.2352], ["Ti", "4e", 0.0229, 0.6611, 0.656], ["Ti", "4e", 0.2397, 0.1749, 0.6894], ["Ti", "4e", 0.2938, 0.6611, 0.0515], ["Ti", "4e", 0.4752, 0.5088, 0.7303], ["Ti", "4e", 0.4915, 0.1748, 0.0704], ["O", "4e", 0.0178, 0.6027, 0.8394], ["O", "4e", 0.0118, 0.7478, 0.0059], ["O", "4e", 0.2097, 0.5708, 0.6709], ["O", "4e", 0.2349, 0.2401, 0.8709], ["O", "4e", 0.249, 0.0867, 0.0258], ["O", "4e", 0.2637, 0.7416, 0.8741], ["O", "4e", 0.2804, 0.0827, 0.5821], ["O", "4e", 0.2964, 0.5909, 0.2271], ["O", "4e", 0.4813, 0.2415, 0.2429], ["O", "4e", 0.5, 0.0977, 0.9121], ["O", "4e", 0.5081, 0.5753, 0.1072]], "relaxed_in": "PBEsol", "starting_structure": "a measured one from the Crystallography Open Database"}, "notes_on_the_results": {"notes": ["Our DFT code calculated the response to a field and the vibrations at Γ by perturbation theory in PBEsol, for the relaxed crystal. The k-mesh may be coarse for the vibrations. It wasn't refined further, since a small error in their forces would change the static permittivity by under 4%.", "Electronic permittivity ε∞, with the ions held: 5.97 along b, and from 5.79 to 6.15 in the plane of a and c, with a mean of 5.97. Well below the gap and above the vibrations, the mean gives a refractive index of 2.444, and the birefringence is 0.074.", "Born charges in e, as means over directions, with their range over an element's sites: Ba +3.06, Ti +5.25 to +6.12, O −3.07 to −2.57.", "Static permittivity, with the ions free and the cell held: 49.6 along b, and from 43.4 to 61.0 in the plane of a and c, with a mean of 51.4. Of the 45.4 that the ions add to the mean, 4.12 comes from the vibration at 163 cm⁻¹ (kinetic energy 53% O and 46% Ti) and 3.77 from that at 219 cm⁻¹ (63% O and 37% Ti). The lowest vibration that adds 0.1 or more is at 66 cm⁻¹ (81% Ba and 14% Ti), and adds 0.11. The polar vibrations' mean frequency, weighted by what each adds and taken over inverse squares, is 162 cm⁻¹.", "Optical vibrations at Γ, without the longitudinal shift, run from 56 to 824 cm⁻¹, and number 201. The lowest one's kinetic energy is 60% Ba, 29% Ti and 11% O, and the highest one's 86% O and 14% Ti. With the field that a long polar wave brings, the highest frequency in any direction is 849 cm⁻¹."]}, "run_times": {"this_calculation": ["Our DFT code, PBEsol DFPT Γ-point phonons, permittivity and Born charges with their ground state (68 atoms, 18 k-points, further k-points of its own for the field's response): 15 min on 16 vCPUs (Intel Xeon)."]}}